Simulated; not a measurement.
{"formula": "MgF2", "space_group": "P4_2/mnm", "property": "the optical frequencies, with the atoms that move in each", "method": {"name": "lattice dynamics at Γ, starting from the crystal as relaxed in r²SCAN", "program": "our DFT code", "run_in": "r²SCAN", "as_run": ["Our DFT code calculated the vibrations at Γ by perturbation theory in r²SCAN, for the relaxed crystal."], "in_general": "The harmonic frequencies at the zone centre of the primitive cell are calculated in the ground state's own method and magnetic order, for a metal or an insulator. They leave out the longitudinal shift, anharmonicity and the rest of the zone, so they can't show that a crystal is stable. Against 15 or more crystals' measurements, r²SCAN's and HSE06's highest frequency was typically 2 or 3% off, more if soft. Our DFT code gives the force constants, or VASP the forces on displaced atoms, from which our own scripts take them. The scripts impose the crystal's symmetry and the acoustic sum rule, and find the modes."}, "notes": ["Our DFT code calculated the vibrations at Γ by perturbation theory in r²SCAN, for the relaxed crystal."], "values": {"lowest_optical_vibration_at_Γ_in_cm⁻¹": 85, "highest_vibration_at_Γ_without_the_longitudinal_shift_in_cm⁻¹": 517}, "structure": {"cell": {"a": 4.622, "c": 3.047}, "sites": [["Mg", "2a", 0, 0, 0], ["F", "4f", 0.3029, 0.3029, 0]], "relaxed_in": "r²SCAN", "starting_structure": "a measured one from the Crystallography Open Database"}, "notes_on_the_results": {"notes": ["Optical vibrations at Γ in cm⁻¹, each with the element that has the largest share of its kinetic energy: 85 (100% F), 207 (55% Mg), 246 (×2, 71% F), 298 (×2, 100% F), 299 (100% F), 407 (61% Mg), 413 (100% F), 417 (×2, 98% Mg), 431 (55% F), 461 (×2, 65% F), 517 (100% F). In a polar crystal these are the transverse frequencies.", "Each element's frequency in cm⁻¹, if one of its atoms moved in every primitive cell, all in step, with the other atoms held, as a root mean square over sites and directions: Mg 349 and F 325. That leaves out the forces between an atom and its own copies, the nearest 3.0 Å away, so an atom that moved alone could be far faster. The root mean square of all the frequencies at Γ, with the three acoustic ones as zero, is 333 cm⁻¹."]}, "run_times": {"this_calculation": ["Our DFT code, r²SCAN DFPT Γ-point phonons with their ground state (6 atoms, 128 k-points): 16 s on 4 vCPUs (Intel Xeon)."]}}